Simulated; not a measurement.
{"formula": "Ca6Fe7V3O24", "space_group": "I-43d", "property": "relaxed structure and formation energy", "method": {"name": "r²SCAN+U (U = 2.5 eV on Fe and 1 eV on V)", "program": "dft", "known_error": "On oxides and halides with a U in our tests, it missed measured formation enthalpies by 0.03 eV per atom and volumes by 1% on average. Its competing phases and elements may have used any of our builds. Put on one zero, their energies agreed within 0.13 meV per atom in nine of ten, but about one magnetic run in fifty ended in another state."}, "notes": ["A learned potential took the relaxation's first steps, and DFT finished it. No distortion of lower symmetry was looked for, except any that an order of spins or orbitals brings, so the crystal may be unstable against one.", "The hull is built from a list of measured and predicted phases of these elements, in the same method. Most of those were relaxed by a learned potential and then loosely by DFT, which in a few left the potential's cell as it was.", "The energies of the metals with a U, and of O₂, F₂ and Cl₂, each have a shift that is fitted to measured formation enthalpies.", "A label such as Fe1 counts that element's sites, in the structure's order.", "The formation energy is relative to fcc Ca, Fe's fitted energy, V's fitted energy and O₂'s fitted energy.", "Our list of phases has no other structure of this formula, so none was compared.", "The relaxed crystal is itself among the listed phases, one from the Materials Project.", "In our tests on oxides, the gap in r²SCAN with a U missed measured ones by 0.5 eV on average, and was about as often too wide as too narrow.", "r²SCAN+U can choose the wrong magnetic order, or give one to a crystal that really has none."], "structure": {"cell": {"a": 12.463}, "sites": [["Ca", "24d", 0.1248, 0, 0.25], ["Fe", "12a", 0.375, 0, 0.25], ["Fe", "16c", 0.2368, 0.2368, 0.2368], ["V", "12b", 0.875, 0, 0.25], ["O", "48e", 0.0268, 0.0602, 0.6543], ["O", "48e", 0.04, 0.4579, 0.1497]], "relaxed_in": "r²SCAN+U (U = 2.5 eV on Fe and 1 eV on V)", "before_relaxation": {"source": "a calculated one from the Materials Project", "space_group": "I-43d", "cell": {"a": 12.626}, "sites": [["Ca", "24d", 0.126, 0, 0.25], ["Fe", "12a", 0.375, 0, 0.25], ["Fe", "16c", 0.2376, 0.2376, 0.2376], ["V", "12b", 0.875, 0, 0.25], ["O", "48e", 0.0253, 0.0615, 0.6548], ["O", "48e", 0.0397, 0.4595, 0.1481]]}}, "values": {"formation_energy_eV_per_atom": -2.49, "energy_above_hull_meV_per_atom": 0, "band_gap_eV": 2.63, "gap_is_direct": true, "least_direct_gap_eV": 2.63, "density_g_per_cm3": 4.01, "volume_Å3_per_atom": 12.1, "magnetic_order": "ferrimagnetic", "kind_of_order_is_decided_in_this_method": true, "net_moment_μB_per_formula_unit": 5.0, "dimensions_of_bonding": 3, "is_polar": false, "nearest_neighbours_Å": {"V–O": 1.72, "Fe–O": 1.87, "Ca–O": 2.36}, "neighbours": {"Ca": "8 O at 2.36 to 2.66 Å", "Fe1": "4 O at 1.87 Å [FeO₄ tetrahedron, angles 98 to 115°]", "Fe2": "6 O (3 at 1.92 and 3 at 2.17 Å) [FeO₆ octahedron, uneven bonds, angles 84 to 94°]", "V": "4 O at 1.72 Å [VO₄ tetrahedron, angles 104 to 112°]", "O1": "2 Fe at 1.87 and 1.92 Å (129° apart) and 2 Ca at 2.36 and 2.42 Å", "O2": "1 V at 1.72 Å, 1 Fe at 2.17 Å (V–O–Fe 133°) and 2 Ca at 2.46 and 2.66 Å"}, "shortest_distances_of_other_pairs_Å": {"Ca–V": 3.11, "Ca–Fe": 3.12, "Fe–Fe": 3.42, "Fe–V": 3.57, "Ca–Ca": 3.82}, "lowest_mixture_of_other_formulas": [{"formula": "Ca10V6O25", "space_group": "P-6", "share_of_atoms": 0.512, "formation_energy_eV_per_atom": -3.032, "structure_is_from": "the Materials Project"}, {"formula": "Fe2O3", "space_group": "R-3c", "share_of_atoms": 0.312, "formation_energy_eV_per_atom": -1.703, "structure_is_from": "the Materials Project"}, {"formula": "CaFe2O4", "space_group": "Pnma", "share_of_atoms": 0.175, "formation_energy_eV_per_atom": -2.192, "structure_is_from": "the Materials Project"}], "energy_above_that_mixture_meV_per_atom": -20}, "measured": ["Measured on Ca3Fe2(Fe1.5V1.5)O12 (alloy, garnet, Ia-3d): density 4.005 g/cm³ (ceramic, X-ray density).", "Measured on Ca3Fe2(Fe1.5V1.5)O12 (alloy, garnet, Ia-3d): saturation moment per atom 0.115 μB (ceramic, extrapolated to 0 K)."], "notes_on_the_results": {"notes": ["Through its 8 O, Ca shares edges with 4 Ca, 5 Fe and 1 V, and corners with 2 Fe and 2 V. Through its 4 O, Fe1 shares edges with 2 Ca, and corners with 4 Ca and 4 Fe (Fe–O–Fe 129°). Through its 6 O, Fe2 shares edges with 6 Ca, and corners with 3 Fe (Fe–O–Fe 129°) and 3 V. Through its 4 O, V shares edges with 2 Ca, and corners with 4 Ca and 4 Fe.", "Occupations of the d shells' natural orbitals, out of 1 for each spin, with U = 2.5 eV on Fe and 1 eV on V: Fe1, majority 0.99 × 3, 0.98 × 2 and minority 0.24 × 2, 0.19, 0.14, 0.12; Fe2, majority 1.00 × 3, 0.98 × 2 and minority 0.26 × 2, 0.11 × 2, 0.10; V, majority 0.36 × 2, 0.34, 0.30 × 2 and minority 0.34 × 3, 0.30, 0.27.", "The band gap is direct, at Γ. Both edges of the gap belong to the minority spin."]}, "run_times": {"relaxation_and_ground_state": ["The learned potential PET-OMat, first guess at the structure, which DFT may not use (80 atoms): 15 s on 4 vCPUs (AMD EPYC).", "r²SCAN+U single point, 44 runs: from 22 s (80 atoms, 3×3×3 k-mesh, spin-polarised, light settings) to 4.5 min (160 atoms, 8 k-points, spin-polarised, light settings) on 16 vCPUs, summing to 73 min.", "r²SCAN+U relaxation, 3 runs (spin-polarised, 6 steps): from 90 s (80 atoms, 3×3×3 k-mesh) to 4.5 min (160 atoms, 8 k-points) on 16 vCPUs, summing to 8.2 min.", "r²SCAN+U single point with band energies, 3 runs (80 atoms, 4×4×4 k-mesh, spin-polarised): from 83 s to 2.7 min (both of those: bands at 8 k-points) on 16 vCPUs (Intel Xeon), summing to 5.8 min.", "Together these used 23 vCPU-hours."]}}